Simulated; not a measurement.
{"material": "amorphous Si₀.₆Ge₀.₄O₁.₄₅N₀.₃₆ on GaN", "family": "amorphous insulators on GaN and silicon carbide", "design": {"channel": "GaN", "host": "Si", "guest": "Ge", "share": 0.4, "nitrogen": 0.2}, "what": "one periodic stack of amorphous Si₀.₆Ge₀.₄O₁.₄₅N₀.₃₆ and GaN(0001), with two interfaces", "formula": "Ga120Ge18H18N138O72Si27", "method": "Quenched from the melt with the learned potential PET-MAD, and partly relaxed in r²SCAN with the channel's inner planes held. The barriers use this stack's line-up, HSE06 edges for the channel, and dielectric-dependent PBE0 edges for the vibrating glass. The channel is two mirrored halves, whose backs are capped with hydrogen and face each other across a gap.", "check_against_measurements": {"summary": "Barriers for holes were compared with 18 photoemission values from three groups, mostly of simple oxides on GaN. A change of insulator within one group's values was 0.63 eV off, against 1.03 eV for predicting no change, but among the metal oxides alone it was hardly better than predicting no change. Barriers for electrons failed the same check (1.6 eV off, no better than no change), and oxynitrides, the interface's own dipole and the other properties are unchecked.", "properties": {"barrier for holes": {"bar": "missed, with an error in a change of 0.63 eV, where 0.5 was allowed and predicting no change gives 1.03", "least_change_taken_as_resolved": "0.65 eV"}}, "failed": {"barrier for electrons": "an error in a change of 1.63 eV, against a bar of 0.50 and 1.60 for predicting no change"}}, "known_limit": "Against 12 measured cases on GaN and SiC, ten of this method's conduction edges were within about 0.8 eV, as often high as low. MgO's was about 3 eV too low, and that of an oxide of Al and Ti 1.5 eV too high. So a change in the barrier for electrons between insulators was no better than predicting none.", "caveats": ["By our own rule, a cell is partly crystallised if its cations' strongest Bragg peak is over half a perfect crystal's. Glassy ones have 0.15 to 0.4 of it, and some lie between.", "The hybrid's gaps of these glasses can miss those of real films by about 2 eV either way. Silica's is 9.9 eV against a measured 8.9 (Afanas'ev and Stesmans, 2000), and MgO's barriers on GaN are 2.3 eV for holes and 0.1 for electrons, against a measured 1.2 and 2.8 (Supardan and colleagues, 2019)."], "against_photoemission": "This very pair wasn't compared. In the check's SiO₂ on GaN, the barrier for holes is within 0.1 eV of the median of 2 series of measurements (whose values span 1.2 eV). Nitrogen moves the valence edge, and this design may miss by another amount.", "quench_ps": 13.8, "partly_crystallised": false, "strongest_bragg_peak_of_the_cations": 0.129, "barriers_ev": {"electrons": 2.369, "holes": 0.778}, "r2scan_gap_at_one_k_point_ev": 0.756, "largest_force_left_ev_angstrom": 0.068, "structure_from_learned_potential": {"lattice_angstrom": [[9.567, 5.524, 0.0], [-9.567, 5.524, 0.0], [0.0, 0.0, 49.077]], "sites_fractional": [["Ga", 0.0037, 0.4956, 0.5725], ["Ga", 0.1641, 0.8328, 0.5722], ["Ga", 0.992, 0.9968, 0.5724], ["Ga", 0.162, 0.3282, 0.5712], ["Ga", 0.3315, 0.6679, 0.5707], ["Ga", 0.3255, 0.1637, 0.5745], ["Ga", 0.4963, 0.5002, 0.5704], ["Ga", 0.6633, 0.8312, 0.5693], ["Ga", 0.4962, 0.9999, 0.571], ["Ga", 0.6606, 0.3265, 0.5724], ["Ga", 0.8252, 0.6593, 0.5724], ["Ga", 0.8294, 0.1679, 0.5698], ["N", 0.1646, 0.667, 0.5584], ["N", 0.3285, 0.0015, 0.5589], ["N", 0.1615, 0.1625, 0.559], ["N", 0.3276, 0.4985, 0.5594], ["N", 0.4966, 0.8332, 0.5577], ["N", 0.4939, 0.3289, 0.5594], ["N", 0.6639, 0.6638, 0.5572], ["N", 0.8302, 0.0012, 0.5578], ["N", 0.6597, 0.1642, 0.5579], ["N", 0.8327, 0.493, 0.5603], ["N", 0.9939, 0.8286, 0.5603], ["N", 0.0001, 0.3309, 0.5575], ["Ga", 0.1663, 0.6669, 0.5189], ["Ga", 0.3325, 0.0008, 0.5192], ["Ga", 0.1665, 0.1659, 0.5192], ["Ga", 0.3325, 0.4999, 0.5188], ["Ga", 0.4996, 0.8337, 0.5183], ["Ga", 0.4987, 0.3317, 0.5194], ["Ga", 0.6668, 0.6662, 0.5182], ["Ga", 0.8336, 0.0006, 0.5184], ["Ga", 0.6653, 0.1665, 0.5184], ["Ga", 0.8335, 0.4987, 0.5197], ["Ga", 0.9993, 0.8325, 0.5196], ["Ga", 0.0005, 0.3335, 0.5183], ["N", 0.0, 0.5, 0.5057], ["N", 0.1667, 0.8333, 0.5057], ["N", 0.0, 0.0, 0.5057], ["N", 0.1667, 0.3333, 0.5057], ["N", 0.3333, 0.6667, 0.5057], ["N", 0.3333, 0.1667, 0.5057], ["N", 0.5, 0.5, 0.5057], ["N", 0.6667, 0.8333, 0.5057], ["N", 0.5, 0.0, 0.5057], ["N", 0.6667, 0.3333, 0.5057], ["N", 0.8333, 0.6667, 0.5057], ["N", 0.8333, 0.1667, 0.5057], ["Ga", 0.0, 0.5, 0.4659], ["Ga", 0.1667, 0.8333, 0.4659], ["Ga", 0.0, 0.0, 0.4659], ["Ga", 0.1667, 0.3333, 0.4659], ["Ga", 0.3333, 0.6667, 0.4659], ["Ga", 0.3333, 0.1667, 0.4659], ["Ga", 0.5, 0.5, 0.4659], ["Ga", 0.6667, 0.8333, 0.4659], ["Ga", 0.5, 0.0, 0.4659], ["Ga", 0.6667, 0.3333, 0.4659], ["Ga", 0.8333, 0.6667, 0.4659], ["Ga", 0.8333, 0.1667, 0.4659], ["N", 0.1667, 0.6667, 0.4528], ["N", 0.3333, 1.0, 0.4528], ["N", 0.1667, 0.1667, 0.4528], ["N", 0.3333, 0.5, 0.4528], ["N", 0.5, 0.8333, 0.4528], ["N", 0.5, 0.3333, 0.4528], ["N", 0.6667, 0.6667, 0.4528], ["N", 0.8333, 1.0, 0.4528], ["N", 0.6667, 0.1667, 0.4528], ["N", 0.8333, 0.5, 0.4528], ["N", 0.0, 0.8333, 0.4528], ["N", 1.0, 0.3333, 0.4528], ["Ga", 0.1667, 0.6667, 0.4129], ["Ga", 0.3333, 1.0, 0.4129], ["Ga", 0.1667, 0.1667, 0.4129], ["Ga", 0.3333, 0.5, 0.4129], ["Ga", 0.5, 0.8333, 0.4129], ["Ga", 0.5, 0.3333, 0.4129], ["Ga", 0.6667, 0.6667, 0.4129], ["Ga", 0.8333, 1.0, 0.4129], ["Ga", 0.6667, 0.1667, 0.4129], ["Ga", 0.8333, 0.5, 0.4129], ["Ga", 0.0, 0.8333, 0.4129], ["Ga", 1.0, 0.3333, 0.4129], ["N", 0.0, 0.5, 0.3999], ["N", 0.1667, 0.8333, 0.3999], ["N", 0.0, 0.0, 0.3999], ["N", 0.1667, 0.3333, 0.3999], ["N", 0.3333, 0.6667, 0.3999], ["N", 0.3333, 0.1667, 0.3999], ["N", 0.5, 0.5, 0.3999], ["N", 0.6667, 0.8333, 0.3999], ["N", 0.5, 0.0, 0.3999], ["N", 0.6667, 0.3333, 0.3999], ["N", 0.8333, 0.6667, 0.3999], ["N", 0.8333, 0.1667, 0.3999], ["Ga", 0.0, 0.5, 0.36], ["Ga", 0.1667, 0.8333, 0.36], ["Ga", 0.0, 0.0, 0.36], ["Ga", 0.1667, 0.3333, 0.36], ["Ga", 0.3333, 0.6667, 0.36], ["Ga", 0.3333, 0.1667, 0.36], ["Ga", 0.5, 0.5, 0.36], ["Ga", 0.6667, 0.8333, 0.36], ["Ga", 0.5, 0.0, 0.36], ["Ga", 0.6667, 0.3333, 0.36], ["Ga", 0.8333, 0.6667, 0.36], ["Ga", 0.8333, 0.1667, 0.36], ["N", 0.1667, 0.6667, 0.347], ["N", 0.3333, 1.0, 0.347], ["N", 0.1667, 0.1667, 0.347], ["N", 0.3333, 0.5, 0.347], ["N", 0.5, 0.8333, 0.347], ["N", 0.5, 0.3333, 0.347], ["N", 0.6667, 0.6667, 0.347], ["N", 0.8333, 1.0, 0.347], ["N", 0.6667, 0.1667, 0.347], ["N", 0.8333, 0.5, 0.347], ["N", 0.0, 0.8333, 0.347], ["N", 1.0, 0.3333, 0.347], ["H", 0.3333, 1.0, 0.3262], ["H", 0.1667, 0.1667, 0.3262], ["H", 0.3333, 0.5, 0.3262], ["H", 0.5, 0.8333, 0.3262], ["H", 0.6667, 0.6667, 0.3262], ["H", 0.6667, 0.1667, 0.3262], ["H", 0.8333, 0.5, 0.3262], ["H", 0.0, 0.8333, 0.3262], ["H", 1.0, 0.3333, 0.3262], ["Ga", 0.0018, 0.5065, 0.999], ["Ga", 0.1713, 0.8401, 0.0006], ["Ga", 0.0041, 0.0024, 0.0027], ["Ga", 0.1723, 0.341, 0.0002], ["Ga", 0.3471, 0.6855, 0.0014], ["Ga", 0.3374, 0.169, 0.0021], ["Ga", 0.5102, 0.5061, 0.9984], ["Ga", 0.673, 0.8318, 0.0013], ["Ga", 0.4989, 0.9891, 0.0016], ["Ga", 0.6668, 0.3238, 0.9968], ["Ga", 0.8339, 0.6658, 0.0013], ["Ga", 0.8393, 0.1669, 0.9997], ["N", 0.1723, 0.6727, 0.012], ["N", 0.3377, 0.0004, 0.0139], ["N", 0.1698, 0.1713, 0.0138], ["N", 0.3406, 0.5094, 0.0108], ["N", 0.5125, 0.8353, 0.0163], ["N", 0.506, 0.3353, 0.0116], ["N", 0.67, 0.6662, 0.0152], ["N", 0.8388, 0.0009, 0.0135], ["N", 0.6679, 0.1596, 0.0121], ["N", 0.8297, 0.4942, 0.0121], ["N", 0.005, 0.8361, 0.0135], ["N", 0.003, 0.3401, 0.0124], ["Ga", 0.167, 0.667, 0.0528], ["Ga", 0.3339, 0.9997, 0.0535], ["Ga", 0.1671, 0.1675, 0.0535], ["Ga", 0.3354, 0.5016, 0.0521], ["Ga", 0.5019, 0.8336, 0.0546], ["Ga", 0.5024, 0.3349, 0.0521], ["Ga", 0.6666, 0.6665, 0.0536], ["Ga", 0.8332, 0.9998, 0.0533], ["Ga", 0.667, 0.1661, 0.0524], ["Ga", 0.832, 0.4983, 0.0522], ["Ga", 0.0003, 0.8333, 0.0534], ["Ga", 0.0002, 0.3345, 0.0525], ["N", 0.0, 0.5, 0.066], ["N", 0.1667, 0.8333, 0.066], ["N", 0.0, 0.0, 0.066], ["N", 0.1667, 0.3333, 0.066], ["N", 0.3333, 0.6667, 0.066], ["N", 0.3333, 0.1667, 0.066], ["N", 0.5, 0.5, 0.066], ["N", 0.6667, 0.8333, 0.066], ["N", 0.5, 0.0, 0.066], ["N", 0.6667, 0.3333, 0.066], ["N", 0.8333, 0.6667, 0.066], ["N", 0.8333, 0.1667, 0.066], ["Ga", 0.0, 0.5, 0.1058], ["Ga", 0.1667, 0.8333, 0.1058], ["Ga", 0.0, 0.0, 0.1058], ["Ga", 0.1667, 0.3333, 0.1058], ["Ga", 0.3333, 0.6667, 0.1058], ["Ga", 0.3333, 0.1667, 0.1058], ["Ga", 0.5, 0.5, 0.1058], ["Ga", 0.6667, 0.8333, 0.1058], ["Ga", 0.5, 0.0, 0.1058], ["Ga", 0.6667, 0.3333, 0.1058], ["Ga", 0.8333, 0.6667, 0.1058], ["Ga", 0.8333, 0.1667, 0.1058], ["N", 0.1667, 0.6667, 0.1189], ["N", 0.3333, 1.0, 0.1189], ["N", 0.1667, 0.1667, 0.1189], ["N", 0.3333, 0.5, 0.1189], ["N", 0.5, 0.8333, 0.1189], ["N", 0.5, 0.3333, 0.1189], ["N", 0.6667, 0.6667, 0.1189], ["N", 0.8333, 1.0, 0.1189], ["N", 0.6667, 0.1667, 0.1189], ["N", 0.8333, 0.5, 0.1189], ["N", 0.0, 0.8333, 0.1189], ["N", 1.0, 0.3333, 0.1189], ["Ga", 0.1667, 0.6667, 0.1588], ["Ga", 0.3333, 1.0, 0.1588], ["Ga", 0.1667, 0.1667, 0.1588], ["Ga", 0.3333, 0.5, 0.1588], ["Ga", 0.5, 0.8333, 0.1588], ["Ga", 0.5, 0.3333, 0.1588], ["Ga", 0.6667, 0.6667, 0.1588], ["Ga", 0.8333, 1.0, 0.1588], ["Ga", 0.6667, 0.1667, 0.1588], ["Ga", 0.8333, 0.5, 0.1588], ["Ga", 0.0, 0.8333, 0.1588], ["Ga", 1.0, 0.3333, 0.1588], ["N", 0.0, 0.5, 0.1718], ["N", 0.1667, 0.8333, 0.1718], ["N", 0.0, 0.0, 0.1718], ["N", 0.1667, 0.3333, 0.1718], ["N", 0.3333, 0.6667, 0.1718], ["N", 0.3333, 0.1667, 0.1718], ["N", 0.5, 0.5, 0.1718], ["N", 0.6667, 0.8333, 0.1718], ["N", 0.5, 0.0, 0.1718], ["N", 0.6667, 0.3333, 0.1718], ["N", 0.8333, 0.6667, 0.1718], ["N", 0.8333, 0.1667, 0.1718], ["Ga", 0.0, 0.5, 0.2117], ["Ga", 0.1667, 0.8333, 0.2117], ["Ga", 0.0, 0.0, 0.2117], ["Ga", 0.1667, 0.3333, 0.2117], ["Ga", 0.3333, 0.6667, 0.2117], ["Ga", 0.3333, 0.1667, 0.2117], ["Ga", 0.5, 0.5, 0.2117], ["Ga", 0.6667, 0.8333, 0.2117], ["Ga", 0.5, 0.0, 0.2117], ["Ga", 0.6667, 0.3333, 0.2117], ["Ga", 0.8333, 0.6667, 0.2117], ["Ga", 0.8333, 0.1667, 0.2117], ["N", 0.1667, 0.6667, 0.2247], ["N", 0.3333, 1.0, 0.2247], ["N", 0.1667, 0.1667, 0.2247], ["N", 0.3333, 0.5, 0.2247], ["N", 0.5, 0.8333, 0.2247], ["N", 0.5, 0.3333, 0.2247], ["N", 0.6667, 0.6667, 0.2247], ["N", 0.8333, 1.0, 0.2247], ["N", 0.6667, 0.1667, 0.2247], ["N", 0.8333, 0.5, 0.2247], ["N", 0.0, 0.8333, 0.2247], ["N", 1.0, 0.3333, 0.2247], ["H", 0.3333, 1.0, 0.2455], ["H", 0.1667, 0.1667, 0.2455], ["H", 0.3333, 0.5, 0.2455], ["H", 0.5, 0.8333, 0.2455], ["H", 0.6667, 0.6667, 0.2455], ["H", 0.6667, 0.1667, 0.2455], ["H", 0.8333, 0.5, 0.2455], ["H", 0.0, 0.8333, 0.2455], ["H", 1.0, 0.3333, 0.2455], ["O", 0.4217, 0.3724, 0.845], ["O", 0.3468, 0.8071, 0.6511], ["O", 0.8797, 0.1508, 0.9639], ["O", 0.0148, 0.2149, 0.9178], ["Si", 0.738, 0.0256, 0.7053], ["Ge", 0.3995, 0.1197, 0.9045], ["Ge", 0.4854, 0.1005, 0.6998], ["Si", 0.633, 0.4976, 0.6199], ["O", 0.6735, 0.4396, 0.8067], ["N", 0.6305, 0.624, 0.6957], ["N", 0.6177, 0.4457, 0.6528], ["Si", 0.2632, 0.6264, 0.8414], ["Si", 0.9036, 0.3936, 0.7651], ["N", 0.662, 0.8546, 0.6992], ["O", 0.943, 0.2129, 0.8296], ["O", 0.7825, 0.6133, 0.6086], ["Si", 0.3671, 0.6743, 0.6419], ["Ge", 0.8834, 0.9694, 0.7501], ["O", 0.2273, 0.0536, 0.9175], ["N", 0.2269, 0.7128, 0.928], ["O", 0.32, 0.1337, 0.9658], ["O", 0.8889, 0.1064, 0.6894], ["O", 0.1414, 0.2872, 0.7053], ["O", 0.1386, 0.862, 0.9602], ["O", 0.6615, 0.8116, 0.9645], ["Si", 0.8573, 0.7403, 0.9033], ["O", 0.2391, 0.5195, 0.6474], ["O", 0.5548, 0.5363, 0.9623], ["N", 0.4793, 0.0325, 0.9242], ["O", 0.3745, 0.1339, 0.8699], ["Ge", 0.0642, 0.6883, 0.941], ["O", 0.9508, 0.6782, 0.9159], ["O", 0.3017, 0.7642, 0.8242], ["O", 0.306, 0.2441, 0.7399], ["N", 0.6751, 0.7101, 0.8295], ["O", 0.3899, 0.5941, 0.8433], ["O", 0.9823, 0.3059, 0.6475], ["N", 0.3991, 0.3557, 0.6913], ["O", 0.6133, 0.3311, 0.6112], ["Si", 0.0264, 0.1879, 0.9512], ["O", 0.1959, 0.8342, 0.6093], ["O", 0.4459, 0.2435, 0.7859], ["Ge", 0.8079, 0.925, 0.6268], ["O", 0.3635, 0.7164, 0.6089], ["N", 0.8524, 0.9788, 0.7882], ["O", 0.6668, 0.4061, 0.7019], ["O", 0.8976, 0.6606, 0.8259], ["Si", 0.5758, 0.4607, 0.6854], ["O", 0.9332, 0.9076, 0.8439], ["N", 0.9869, 0.337, 0.8776], ["O", 0.0496, 0.0478, 0.9574], ["O", 0.1609, 0.3221, 0.963], ["Si", 0.97, 0.3586, 0.8426], ["O", 0.2608, 0.1103, 0.8225], ["O", 0.7186, 0.7021, 0.9205], ["O", 0.1208, 0.4858, 0.8329], ["Ge", 0.2953, 0.6355, 0.9036], ["O", 0.0739, 0.5012, 0.6069], ["N", 0.4662, 0.1611, 0.6646], ["N", 0.1053, 0.239, 0.7786], ["O", 0.0474, 0.4425, 0.7494], ["O", 0.8044, 0.6727, 0.8735], ["Si", 0.6513, 0.3509, 0.7325], ["O", 0.8434, 0.0546, 0.8816], ["O", 0.2754, 0.4643, 0.9026], ["O", 0.7846, 0.8111, 0.6539], ["Si", 0.2967, 0.3488, 0.7181], ["Ge", 0.4678, 0.8993, 0.8139], ["Ge", 0.3135, 0.1696, 0.6773], ["O", 0.823, 0.2282, 0.6039], ["Ge", 0.4429, 0.6234, 0.7722], ["O", 0.8422, 0.2505, 0.7825], ["O", 0.6692, 0.8274, 0.6058], ["O", 0.8323, 0.7061, 0.9658], ["Ge", 0.1359, 0.1384, 0.627], ["Si", 0.8231, 0.205, 0.636], ["N", 0.1548, 0.1849, 0.8682], ["Si", 0.5535, 0.4062, 0.7836], ["Si", 0.3291, 0.0882, 0.794], ["N", 0.9784, 0.0079, 0.6111], ["O", 0.4082, 0.8522, 0.972], ["O", 0.1547, 0.31, 0.6114], ["O", 0.7995, 0.3763, 0.7412], ["O", 0.6644, 0.2575, 0.9615], ["O", 0.9617, 0.9096, 0.8999], ["N", 0.1357, 0.1208, 0.6651], ["Si", 0.828, 0.7358, 0.8429], ["Ge", 0.2108, 0.0628, 0.7358], ["O", 0.7597, 0.2075, 0.9143], ["N", 0.4837, 0.5075, 0.7918], ["Si", 0.6257, 0.2009, 0.931], ["Ge", 0.9388, 0.1708, 0.7941], ["Si", 0.108, 0.4139, 0.6282], ["O", 0.5018, 0.5031, 0.6077], ["O", 0.6103, 0.4418, 0.7528], ["Ge", 0.5004, 0.5445, 0.8282], ["O", 0.4121, 0.0057, 0.7995], ["Ge", 0.169, 0.4064, 0.7641], ["Ge", 0.4068, 0.8537, 0.9358], ["O", 0.4776, 0.9962, 0.6086], ["O", 0.7875, 0.7875, 0.7426], ["Si", 0.0409, 0.128, 0.6953], ["O", 0.6265, 0.0721, 0.6967], ["O", 0.5067, 0.6901, 0.6544], ["N", 0.6331, 0.9705, 0.83], ["N", 0.0335, 0.0242, 0.7245], ["Si", 0.8761, 0.1956, 0.8975], ["O", 0.4652, 0.7552, 0.916], ["O", 0.2171, 0.0065, 0.7693], ["O", 0.8549, 0.4053, 0.8368], ["Si", 0.1857, 0.0257, 0.9493], ["Si", 0.6471, 0.7499, 0.6728], ["Si", 0.6029, 0.2857, 0.6452], ["O", 0.2874, 0.1556, 0.6123], ["Ge", 0.6927, 0.8714, 0.8104], ["Si", 0.3428, 0.8592, 0.6198], ["O", 0.7843, 0.0455, 0.7374], ["Si", 0.6863, 0.6868, 0.953], ["O", 0.2719, 0.5654, 0.7826], ["O", 0.9927, 0.5497, 0.9632], ["O", 0.5234, 0.7885, 0.7906], ["Si", 0.6532, 0.734, 0.7224], ["Si", 0.3093, 0.2065, 0.8498], ["N", 0.2919, 0.035, 0.7046], ["O", 0.2398, 0.6623, 0.8725], ["Ge", 0.9778, 0.0176, 0.8721], ["O", 0.9227, 0.5149, 0.7866], ["O", 0.3073, 0.4686, 0.7386], ["O", 0.5347, 0.1872, 0.732], ["O", 0.5534, 0.2771, 0.9137], ["O", 0.7663, 0.0429, 0.6428], ["O", 0.5219, 0.6947, 0.7416], ["Ge", 0.1414, 0.3227, 0.886], ["O", 0.73, 0.2598, 0.6512], ["Si", 0.8381, 0.5041, 0.8139]]}, "structure_after_r2scan": {"lattice_angstrom": [[9.567, 5.524, 0.0], [-9.567, 5.524, 0.0], [0.0, 0.0, 49.077]], "sites_fractional": [["Ga", 0.0028, 0.4948, 0.5725], ["Ga", 0.1635, 0.8322, 0.5722], ["Ga", 0.9912, 0.9968, 0.5726], ["Ga", 0.161, 0.3276, 0.5715], ["Ga", 0.3305, 0.6669, 0.571], ["Ga", 0.3245, 0.1632, 0.5745], ["Ga", 0.4959, 0.4995, 0.5707], ["Ga", 0.6626, 0.8308, 0.5693], ["Ga", 0.4951, 0.999, 0.5711], ["Ga", 0.66, 0.3257, 0.5728], ["Ga", 0.824, 0.6581, 0.5725], ["Ga", 0.8285, 0.1672, 0.5699], ["N", 0.1641, 0.6663, 0.5584], ["N", 0.3278, 0.0013, 0.5588], ["N", 0.1607, 0.1623, 0.559], ["N", 0.327, 0.4977, 0.5595], ["N", 0.4955, 0.8323, 0.5578], ["N", 0.4936, 0.3283, 0.5595], ["N", 0.6632, 0.6633, 0.5572], ["N", 0.8296, 0.0009, 0.5578], ["N", 0.6589, 0.1637, 0.558], ["N", 0.8318, 0.4921, 0.5603], ["N", 0.993, 0.8281, 0.5604], ["N", 0.9994, 0.33, 0.5576], ["Ga", 0.1663, 0.6669, 0.519], ["Ga", 0.3325, 0.0009, 0.5193], ["Ga", 0.1664, 0.166, 0.5193], ["Ga", 0.3324, 0.4998, 0.519], ["Ga", 0.4995, 0.8337, 0.5185], ["Ga", 0.4987, 0.3316, 0.5196], ["Ga", 0.6667, 0.6661, 0.5183], ["Ga", 0.8336, 0.0007, 0.5185], ["Ga", 0.6651, 0.1665, 0.5186], ["Ga", 0.8333, 0.4986, 0.5198], ["Ga", 0.999, 0.8325, 0.5198], ["Ga", 0.0005, 0.3334, 0.5185], ["N", 0.0, 0.5, 0.5057], ["N", 0.1667, 0.8333, 0.5057], ["N", 0.0, 0.0, 0.5057], ["N", 0.1667, 0.3333, 0.5057], ["N", 0.3333, 0.6667, 0.5057], ["N", 0.3333, 0.1667, 0.5057], ["N", 0.5, 0.5, 0.5057], ["N", 0.6667, 0.8333, 0.5057], ["N", 0.5, 0.0, 0.5057], ["N", 0.6667, 0.3333, 0.5057], ["N", 0.8333, 0.6667, 0.5057], ["N", 0.8333, 0.1667, 0.5057], ["Ga", 0.0, 0.5, 0.4659], ["Ga", 0.1667, 0.8333, 0.4659], ["Ga", 0.0, 0.0, 0.4659], ["Ga", 0.1667, 0.3333, 0.4659], ["Ga", 0.3333, 0.6667, 0.4659], ["Ga", 0.3333, 0.1667, 0.4659], ["Ga", 0.5, 0.5, 0.4659], ["Ga", 0.6667, 0.8333, 0.4659], ["Ga", 0.5, 0.0, 0.4659], ["Ga", 0.6667, 0.3333, 0.4659], ["Ga", 0.8333, 0.6667, 0.4659], ["Ga", 0.8333, 0.1667, 0.4659], ["N", 0.1667, 0.6667, 0.4528], ["N", 0.3333, 1.0, 0.4528], ["N", 0.1667, 0.1667, 0.4528], ["N", 0.3333, 0.5, 0.4528], ["N", 0.5, 0.8333, 0.4528], ["N", 0.5, 0.3333, 0.4528], ["N", 0.6667, 0.6667, 0.4528], ["N", 0.8333, 1.0, 0.4528], ["N", 0.6667, 0.1667, 0.4528], ["N", 0.8333, 0.5, 0.4528], ["N", 0.0, 0.8333, 0.4528], ["N", 1.0, 0.3333, 0.4528], ["Ga", 0.1667, 0.6667, 0.4129], ["Ga", 0.3333, 1.0, 0.4129], ["Ga", 0.1667, 0.1667, 0.4129], ["Ga", 0.3333, 0.5, 0.4129], ["Ga", 0.5, 0.8333, 0.4129], ["Ga", 0.5, 0.3333, 0.4129], ["Ga", 0.6667, 0.6667, 0.4129], ["Ga", 0.8333, 1.0, 0.4129], ["Ga", 0.6667, 0.1667, 0.4129], ["Ga", 0.8333, 0.5, 0.4129], ["Ga", 0.0, 0.8333, 0.4129], ["Ga", 1.0, 0.3333, 0.4129], ["N", 0.0, 0.5, 0.3999], ["N", 0.1667, 0.8333, 0.3999], ["N", 0.0, 0.0, 0.3999], ["N", 0.1667, 0.3333, 0.3999], ["N", 0.3333, 0.6667, 0.3999], ["N", 0.3333, 0.1667, 0.3999], ["N", 0.5, 0.5, 0.3999], ["N", 0.6667, 0.8333, 0.3999], ["N", 0.5, 0.0, 0.3999], ["N", 0.6667, 0.3333, 0.3999], ["N", 0.8333, 0.6667, 0.3999], ["N", 0.8333, 0.1667, 0.3999], ["Ga", 0.0, 0.5, 0.36], ["Ga", 0.1667, 0.8333, 0.36], ["Ga", 0.0, 0.0, 0.36], ["Ga", 0.1667, 0.3333, 0.36], ["Ga", 0.3333, 0.6667, 0.36], ["Ga", 0.3333, 0.1667, 0.36], ["Ga", 0.5, 0.5, 0.36], ["Ga", 0.6667, 0.8333, 0.36], ["Ga", 0.5, 0.0, 0.36], ["Ga", 0.6667, 0.3333, 0.36], ["Ga", 0.8333, 0.6667, 0.36], ["Ga", 0.8333, 0.1667, 0.36], ["N", 0.1667, 0.6667, 0.347], ["N", 0.3333, 1.0, 0.347], ["N", 0.1667, 0.1667, 0.347], ["N", 0.3333, 0.5, 0.347], ["N", 0.5, 0.8333, 0.347], ["N", 0.5, 0.3333, 0.347], ["N", 0.6667, 0.6667, 0.347], ["N", 0.8333, 1.0, 0.347], ["N", 0.6667, 0.1667, 0.347], ["N", 0.8333, 0.5, 0.347], ["N", 0.0, 0.8333, 0.347], ["N", 1.0, 0.3333, 0.347], ["H", 0.3333, 1.0, 0.3262], ["H", 0.1667, 0.1667, 0.3262], ["H", 0.3333, 0.5, 0.3262], ["H", 0.5, 0.8333, 0.3262], ["H", 0.6667, 0.6667, 0.3262], ["H", 0.6667, 0.1667, 0.3262], ["H", 0.8333, 0.5, 0.3262], ["H", 0.0, 0.8333, 0.3262], ["H", 1.0, 0.3333, 0.3262], ["Ga", 0.0029, 0.5087, 0.9986], ["Ga", 0.1717, 0.8416, 0.0002], ["Ga", 0.0044, 0.0042, 0.0017], ["Ga", 0.1722, 0.3418, 1.0], ["Ga", 0.3476, 0.6869, 0.0009], ["Ga", 0.3381, 0.1708, 0.002], ["Ga", 0.511, 0.5077, 0.998], ["Ga", 0.6732, 0.8333, 0.0009], ["Ga", 0.4989, 0.99, 0.0009], ["Ga", 0.6678, 0.3255, 0.9966], ["Ga", 0.8344, 0.6674, 0.001], ["Ga", 0.8395, 0.1684, 0.9995], ["N", 0.1733, 0.6747, 0.012], ["N", 0.3383, 0.0018, 0.0137], ["N", 0.17, 0.1724, 0.0137], ["N", 0.3409, 0.5106, 0.0107], ["N", 0.5127, 0.8366, 0.0161], ["N", 0.507, 0.3372, 0.0115], ["N", 0.6706, 0.6678, 0.0151], ["N", 0.8394, 0.0024, 0.0134], ["N", 0.668, 0.1607, 0.0119], ["N", 0.8309, 0.496, 0.012], ["N", 0.0056, 0.838, 0.0132], ["N", 0.0034, 0.3419, 0.0123], ["Ga", 0.1671, 0.6673, 0.0527], ["Ga", 0.334, 0.9998, 0.0533], ["Ga", 0.1668, 0.1675, 0.0533], ["Ga", 0.3354, 0.5018, 0.052], ["Ga", 0.502, 0.8338, 0.0544], ["Ga", 0.5026, 0.3352, 0.052], ["Ga", 0.6667, 0.6667, 0.0535], ["Ga", 0.8334, 0.9999, 0.0531], ["Ga", 0.6669, 0.166, 0.0522], ["Ga", 0.832, 0.4985, 0.0521], ["Ga", 0.0003, 0.8337, 0.0532], ["Ga", 0.0002, 0.3347, 0.0523], ["N", 0.0, 0.5, 0.066], ["N", 0.1667, 0.8333, 0.066], ["N", 0.0, 0.0, 0.066], ["N", 0.1667, 0.3333, 0.066], ["N", 0.3333, 0.6667, 0.066], ["N", 0.3333, 0.1667, 0.066], ["N", 0.5, 0.5, 0.066], ["N", 0.6667, 0.8333, 0.066], ["N", 0.5, 0.0, 0.066], ["N", 0.6667, 0.3333, 0.066], ["N", 0.8333, 0.6667, 0.066], ["N", 0.8333, 0.1667, 0.066], ["Ga", 0.0, 0.5, 0.1058], ["Ga", 0.1667, 0.8333, 0.1058], ["Ga", 0.0, 0.0, 0.1058], ["Ga", 0.1667, 0.3333, 0.1058], ["Ga", 0.3333, 0.6667, 0.1058], ["Ga", 0.3333, 0.1667, 0.1058], ["Ga", 0.5, 0.5, 0.1058], ["Ga", 0.6667, 0.8333, 0.1058], ["Ga", 0.5, 0.0, 0.1058], ["Ga", 0.6667, 0.3333, 0.1058], ["Ga", 0.8333, 0.6667, 0.1058], ["Ga", 0.8333, 0.1667, 0.1058], ["N", 0.1667, 0.6667, 0.1189], ["N", 0.3333, 1.0, 0.1189], ["N", 0.1667, 0.1667, 0.1189], ["N", 0.3333, 0.5, 0.1189], ["N", 0.5, 0.8333, 0.1189], ["N", 0.5, 0.3333, 0.1189], ["N", 0.6667, 0.6667, 0.1189], ["N", 0.8333, 1.0, 0.1189], ["N", 0.6667, 0.1667, 0.1189], ["N", 0.8333, 0.5, 0.1189], ["N", 0.0, 0.8333, 0.1189], ["N", 1.0, 0.3333, 0.1189], ["Ga", 0.1667, 0.6667, 0.1588], ["Ga", 0.3333, 1.0, 0.1588], ["Ga", 0.1667, 0.1667, 0.1588], ["Ga", 0.3333, 0.5, 0.1588], ["Ga", 0.5, 0.8333, 0.1588], ["Ga", 0.5, 0.3333, 0.1588], ["Ga", 0.6667, 0.6667, 0.1588], ["Ga", 0.8333, 1.0, 0.1588], ["Ga", 0.6667, 0.1667, 0.1588], ["Ga", 0.8333, 0.5, 0.1588], ["Ga", 0.0, 0.8333, 0.1588], ["Ga", 1.0, 0.3333, 0.1588], ["N", 0.0, 0.5, 0.1718], ["N", 0.1667, 0.8333, 0.1718], ["N", 0.0, 0.0, 0.1718], ["N", 0.1667, 0.3333, 0.1718], ["N", 0.3333, 0.6667, 0.1718], ["N", 0.3333, 0.1667, 0.1718], ["N", 0.5, 0.5, 0.1718], ["N", 0.6667, 0.8333, 0.1718], ["N", 0.5, 0.0, 0.1718], ["N", 0.6667, 0.3333, 0.1718], ["N", 0.8333, 0.6667, 0.1718], ["N", 0.8333, 0.1667, 0.1718], ["Ga", 0.0, 0.5, 0.2117], ["Ga", 0.1667, 0.8333, 0.2117], ["Ga", 0.0, 0.0, 0.2117], ["Ga", 0.1667, 0.3333, 0.2117], ["Ga", 0.3333, 0.6667, 0.2117], ["Ga", 0.3333, 0.1667, 0.2117], ["Ga", 0.5, 0.5, 0.2117], ["Ga", 0.6667, 0.8333, 0.2117], ["Ga", 0.5, 0.0, 0.2117], ["Ga", 0.6667, 0.3333, 0.2117], ["Ga", 0.8333, 0.6667, 0.2117], ["Ga", 0.8333, 0.1667, 0.2117], ["N", 0.1667, 0.6667, 0.2247], ["N", 0.3333, 1.0, 0.2247], ["N", 0.1667, 0.1667, 0.2247], ["N", 0.3333, 0.5, 0.2247], ["N", 0.5, 0.8333, 0.2247], ["N", 0.5, 0.3333, 0.2247], ["N", 0.6667, 0.6667, 0.2247], ["N", 0.8333, 1.0, 0.2247], ["N", 0.6667, 0.1667, 0.2247], ["N", 0.8333, 0.5, 0.2247], ["N", 0.0, 0.8333, 0.2247], ["N", 1.0, 0.3333, 0.2247], ["H", 0.3333, 1.0, 0.2455], ["H", 0.1667, 0.1667, 0.2455], ["H", 0.3333, 0.5, 0.2455], ["H", 0.5, 0.8333, 0.2455], ["H", 0.6667, 0.6667, 0.2455], ["H", 0.6667, 0.1667, 0.2455], ["H", 0.8333, 0.5, 0.2455], ["H", 0.0, 0.8333, 0.2455], ["H", 1.0, 0.3333, 0.2455], ["O", 0.4241, 0.3793, 0.8453], ["O", 0.345, 0.8067, 0.6513], ["O", 0.8786, 0.1525, 0.9638], ["O", 0.0156, 0.2186, 0.9177], ["Si", 0.7367, 0.0267, 0.7056], ["Ge", 0.4019, 0.1269, 0.9043], ["Ge", 0.4822, 0.099, 0.7005], ["Si", 0.631, 0.4954, 0.6204], ["O", 0.6732, 0.4445, 0.8071], ["N", 0.6299, 0.6241, 0.6959], ["N", 0.6151, 0.4438, 0.6531], ["Si", 0.2654, 0.632, 0.8403], ["Si", 0.9048, 0.3964, 0.7648], ["N", 0.6648, 0.8563, 0.6991], ["O", 0.9458, 0.2173, 0.83], ["O", 0.7797, 0.61, 0.6085], ["Si", 0.3664, 0.6744, 0.6423], ["Ge", 0.8813, 0.9708, 0.7505], ["O", 0.2294, 0.0597, 0.9174], ["N", 0.2293, 0.7213, 0.9269], ["O", 0.3205, 0.1394, 0.9657], ["O", 0.8875, 0.108, 0.6896], ["O", 0.1392, 0.2867, 0.7054], ["O", 0.1413, 0.8674, 0.96], ["O", 0.6656, 0.8148, 0.9642], ["Si", 0.8593, 0.7456, 0.9027], ["O", 0.2383, 0.5192, 0.6473], ["O", 0.5538, 0.5396, 0.962], ["N", 0.4801, 0.0391, 0.9242], ["O", 0.3776, 0.141, 0.87], ["Ge", 0.0668, 0.6941, 0.9404], ["O", 0.9519, 0.6821, 0.9156], ["O", 0.3036, 0.7696, 0.8232], ["O", 0.3049, 0.245, 0.7399], ["N", 0.6784, 0.7165, 0.8292], ["O", 0.3935, 0.6021, 0.8428], ["O", 0.9802, 0.3056, 0.6474], ["N", 0.3967, 0.3574, 0.6912], ["O", 0.6105, 0.329, 0.6115], ["Si", 0.0253, 0.191, 0.9508], ["O", 0.195, 0.8328, 0.6091], ["O", 0.4449, 0.2492, 0.7863], ["Ge", 0.8061, 0.9236, 0.6272], ["O", 0.363, 0.7162, 0.6091], ["N", 0.8559, 0.9862, 0.7883], ["O", 0.6628, 0.4021, 0.7021], ["O", 0.9004, 0.6665, 0.8253], ["Si", 0.5738, 0.4599, 0.6859], ["O", 0.9362, 0.9135, 0.8437], ["N", 0.9883, 0.3431, 0.8776], ["O", 0.0502, 0.0514, 0.9575], ["O", 0.1592, 0.3251, 0.9628], ["Si", 0.972, 0.364, 0.8423], ["O", 0.2613, 0.1155, 0.823], ["O", 0.7204, 0.7053, 0.9201], ["O", 0.1235, 0.4897, 0.8324], ["Ge", 0.2968, 0.6426, 0.9024], ["O", 0.0733, 0.4996, 0.6066], ["N", 0.4625, 0.1588, 0.6649], ["N", 0.1137, 0.2498, 0.7795], ["O", 0.0498, 0.4475, 0.7493], ["O", 0.8081, 0.6781, 0.873], ["Si", 0.6507, 0.3487, 0.7328], ["O", 0.8446, 0.0592, 0.8814], ["O", 0.2762, 0.4713, 0.9022], ["O", 0.7828, 0.807, 0.6536], ["Si", 0.2947, 0.3498, 0.7183], ["Ge", 0.4713, 0.9066, 0.8139], ["Ge", 0.3122, 0.1706, 0.6782], ["O", 0.8205, 0.2259, 0.604], ["Ge", 0.4476, 0.633, 0.7724], ["O", 0.8479, 0.2564, 0.7829], ["O", 0.6685, 0.8287, 0.6056], ["O", 0.8319, 0.7034, 0.9654], ["Ge", 0.1343, 0.1362, 0.6277], ["Si", 0.8208, 0.2038, 0.6362], ["N", 0.1576, 0.1905, 0.8685], ["Si", 0.5543, 0.4112, 0.7837], ["Si", 0.3293, 0.0938, 0.7945], ["N", 0.9763, 0.009, 0.6111], ["O", 0.4116, 0.8547, 0.9714], ["O", 0.1532, 0.3092, 0.6115], ["O", 0.7988, 0.3709, 0.7406], ["O", 0.6678, 0.2631, 0.9613], ["O", 0.9635, 0.9147, 0.8998], ["N", 0.1346, 0.1209, 0.6654], ["Si", 0.8309, 0.7415, 0.8424], ["Ge", 0.2086, 0.0637, 0.7364], ["O", 0.7606, 0.2111, 0.9142], ["N", 0.4871, 0.5154, 0.7917], ["Si", 0.6277, 0.2062, 0.9307], ["Ge", 0.9464, 0.1784, 0.7944], ["Si", 0.1068, 0.4131, 0.6283], ["O", 0.5004, 0.5015, 0.6078], ["O", 0.6137, 0.4432, 0.7529], ["Ge", 0.504, 0.5507, 0.8281], ["O", 0.4144, 0.0131, 0.7999], ["Ge", 0.1733, 0.4146, 0.7644], ["Ge", 0.4093, 0.8599, 0.935], ["O", 0.476, 0.9955, 0.6086], ["O", 0.7848, 0.7884, 0.7432], ["Si", 0.0386, 0.1274, 0.6958], ["O", 0.6233, 0.0707, 0.6966], ["O", 0.5069, 0.6907, 0.6544], ["N", 0.6369, 0.9796, 0.8299], ["N", 0.0312, 0.0246, 0.7249], ["Si", 0.8775, 0.2008, 0.8971], ["O", 0.467, 0.7626, 0.9148], ["O", 0.2169, 0.0107, 0.77], ["O", 0.8581, 0.4115, 0.8361], ["Si", 0.1874, 0.0308, 0.9491], ["Si", 0.647, 0.7497, 0.6731], ["Si", 0.5988, 0.2832, 0.6457], ["O", 0.284, 0.1534, 0.612], ["Ge", 0.6976, 0.8804, 0.8107], ["Si", 0.3416, 0.8586, 0.6201], ["O", 0.7814, 0.0458, 0.7377], ["Si", 0.6877, 0.6884, 0.9525], ["O", 0.2766, 0.5771, 0.782], ["O", 0.9993, 0.5566, 0.9629], ["O", 0.5301, 0.7984, 0.7905], ["Si", 0.6526, 0.7353, 0.7226], ["Si", 0.3112, 0.2135, 0.8499], ["N", 0.2899, 0.0356, 0.705], ["O", 0.2401, 0.668, 0.8715], ["Ge", 0.9802, 0.0235, 0.8718], ["O", 0.9187, 0.5188, 0.7855], ["O", 0.3074, 0.4712, 0.7383], ["O", 0.5334, 0.1853, 0.7326], ["O", 0.5559, 0.2838, 0.9139], ["O", 0.7645, 0.0417, 0.643], ["O", 0.5201, 0.6997, 0.7412], ["Ge", 0.1436, 0.3291, 0.8854], ["O", 0.7267, 0.2578, 0.6511], ["Si", 0.8388, 0.5094, 0.8133]]}, "definitions": "The barrier for holes is the channel's valence edge less the insulator's, and that for electrons is the insulator's conduction edge less the channel's. By our own rule, the glass's valence edge passes over one filled level for every 20 anions, which in oxides usually puts it 0.2 to 0.7 eV under the highest, and with nitrogen can put it further. Its conduction edge passes over up to as many empty levels that are spread over fewer than ten atoms.", "run_times": ["r²SCAN and HSE06 on the channel's crystal (4 atoms): 11 s on 16 vCPUs (Intel Xeon).", "melt, quench and vibrations of the glass with PET-MAD, 6 runs (118 atoms): 2,638 to 5,033 s each on 4 vCPUs (AMD EPYC).", "r²SCAN relaxation of the glass in the DFT code, 6 runs (118 atoms): 192 to 680 s each on 16 vCPUs (AMD EPYC, Intel Xeon).", "levels of the glass in the DFT code, once with HSE06 and twice with dielectric-dependent PBE0, 6 runs (118 atoms): 280 to 522 s each on 16 vCPUs (AMD EPYC, Intel Xeon).", "melt and quench of the insulator on the channel with PET-MAD, 10 runs (303 atoms): 642 to 4,480 s each on 16 vCPUs (AMD EPYC, Intel Xeon).", "r²SCAN relaxation of the stack in the DFT code, 10 runs (393 atoms): 382 to 1,134 s each on 16 vCPUs (AMD EPYC, Intel Xeon)."]}